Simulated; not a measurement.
{"formula": "SrLaAgTeS2", "space_group": "Cmcm", "property": "phonon spectrum", "method": {"name": "harmonic phonons by finite displacements in r²SCAN+rVV10", "program": "Our DFT code for the forces and phonopy 4.13 for the interpolation, with our own scripts for the force constants and sums", "known_error": "In our tests of r²SCAN, 11 of 136 crystals with a measured structure had an imaginary mode, and in 7 crystals whose lowest mode was at 20i to 73i cm⁻¹, VASP's lay within 9 cm⁻¹ of it."}, "notes": ["The force constants are from frozen waves at 6 distinct wavevectors, on a superlattice that is at least 8 Å across.", "The LO–TO splitting is from Born charges and ε∞ found by perturbation theory in our DFT code with r²SCAN.", "The optical frequencies at Γ are without the shift of the longitudinal modes.", "The zone's boundary is listed only where a wave doubles the cell.", "The dispersion's lines are in the reciprocal axes of the conventional cell, and run from Γ up to the wave that doubles the primitive cell. A point with * is interpolated, which is least sure for the lowest branches, and can make a real mode imaginary. At ζ = 0 the longitudinal modes have their shift for that direction. On a superlattice under 10 Å across, a low mode with * can be off by half or more, as one was in our test of HfVGe.", "A negative frequency is an imaginary one.", "Wavevectors q are in the reciprocal axes of the conventional cell. After ≡ comes the shortest equivalent one.", "The values leave out spin–orbit coupling.", "The remaining notes are on the crystal's structure and ground state.", "r²SCAN+rVV10 puts Cu's and Ag's filled d levels too high, so such a compound's gap is typically 0.6 to 1.1 eV too narrow, and can close."], "caution": "Some of these results are doubtful; see the notes after them.", "values": {"has_imaginary_modes": true, "most_imaginary_frequency_cm-1": -18, "most_imaginary_at": "q = (1, 0, 0) ≡ (0, 1, 0)", "highest_frequency_cm-1": 269, "optical_frequencies_at_gamma_cm-1": [31, 44, 52, 60, 63, 65, 72, 86, 87, 92, 94, 96, 107, 116, 117, 120, 129, 135, 136, 145, 147, 164, 170, 183, 185, 189, 221, 233, 235, 241, 241, 246, 255], "highest_longitudinal_frequency_at_gamma_cm-1": 269, "frequencies_at_zone_boundary_cm-1": {"q = (1, 0, 0) ≡ (0, 1, 0)": [-18, 27, 42, 51, 55, 59, 61, 65, 67, 70, 73, 79, 87, 91, 93, 95, 111, 113, 121, 135, 135, 140, 157, 163, 165, 172, 184, 184, 189, 216, 233, 234, 242, 244, 258, 260], "q = (0, 0, 1/2)": [4, 4, 29, 29, 49, 49, 64, 64, 72, 72, 76, 76, 93, 93, 104, 104, 124, 124, 127, 127, 136, 136, 146, 146, 167, 167, 187, 187, 225, 225, 234, 234, 242, 242, 253, 253], "q = (1/2, 1/2, 0)": [42, 49, 50, 63, 64, 65, 67, 67, 73, 82, 89, 91, 99, 106, 107, 111, 120, 127, 129, 141, 145, 151, 160, 162, 183, 185, 190, 202, 206, 212, 230, 232, 236, 242, 242, 249], "q = (1, 0, 1/2) ≡ (0, 1, 1/2)": [42, 42, 46, 46, 48, 48, 57, 57, 67, 67, 77, 77, 89, 89, 94, 94, 110, 110, 135, 135, 135, 135, 156, 156, 168, 168, 187, 187, 206, 206, 236, 236, 241, 241, 258, 258], "q = (1/2, 1/2, 1/2)": [49, 49, 59, 59, 66, 66, 68, 68, 69, 69, 89, 89, 104, 104, 109, 109, 122, 122, 138, 138, 148, 148, 161, 161, 184, 184, 196, 196, 209, 209, 231, 231, 242, 242, 243, 243]}, "dispersion_cm-1": {"(ζ, 0, 0)": {"ζ = 0": [0, 0, 0, 31, 44, 52, 60, 63, 65, 72, 86, 87, 92, 94, 96, 107, 116, 117, 120, 129, 135, 140, 145, 147, 164, 183, 185, 189, 221, 233, 235, 241, 241, 246, 255, 256], "ζ = 1/2*": [42, 49, 52, 61, 63, 65, 66, 69, 72, 82, 89, 91, 98, 105, 111, 111, 115, 130, 134, 137, 145, 151, 160, 162, 183, 185, 191, 201, 207, 212, 230, 232, 236, 241, 242, 249], "ζ = 1": [-18, 27, 42, 51, 55, 59, 61, 65, 67, 70, 73, 79, 87, 91, 93, 95, 111, 113, 121, 135, 135, 140, 157, 163, 165, 172, 184, 184, 189, 216, 233, 234, 242, 244, 258, 260]}, "(0, ζ, 0)": {"ζ = 0": [0, 0, 0, 31, 44, 52, 60, 63, 65, 72, 86, 89, 92, 94, 96, 107, 116, 117, 120, 135, 136, 138, 145, 164, 164, 170, 183, 185, 189, 221, 233, 241, 241, 246, 255, 269], "ζ = 1/2*": [-12, 26, 29, 37, 47, 55, 61, 62, 65, 73, 82, 85, 89, 93, 94, 99, 110, 120, 122, 135, 135, 137, 151, 164, 165, 171, 184, 185, 189, 218, 234, 237, 242, 244, 256, 266], "ζ = 1": [-18, 27, 42, 51, 55, 59, 61, 65, 67, 70, 73, 79, 87, 91, 93, 95, 111, 113, 121, 135, 135, 140, 157, 163, 165, 172, 184, 184, 189, 216, 233, 234, 242, 244, 258, 260]}, "(0, 0, ζ)": {"ζ = 0": [0, 0, 0, 33, 44, 52, 60, 63, 65, 72, 86, 87, 92, 94, 96, 116, 117, 117, 129, 131, 135, 136, 145, 147, 164, 170, 185, 189, 221, 225, 235, 241, 241, 244, 246, 255], "ζ = 1/4*": [-8, 15, 21, 29, 39, 59, 60, 62, 65, 73, 80, 85, 92, 94, 96, 111, 120, 121, 128, 130, 135, 136, 145, 146, 165, 169, 186, 188, 222, 225, 234, 238, 241, 242, 249, 255], "ζ = 1/3*": [-8, 17, 20, 35, 36, 58, 62, 63, 65, 73, 78, 81, 92, 94, 99, 109, 122, 123, 128, 129, 135, 136, 145, 146, 166, 169, 186, 188, 223, 225, 234, 237, 241, 242, 250, 254], "ζ = 1/2": [4, 4, 29, 29, 49, 49, 64, 64, 72, 72, 76, 76, 93, 93, 104, 104, 124, 124, 127, 127, 136, 136, 146, 146, 167, 167, 187, 187, 225, 225, 234, 234, 242, 242, 253, 253]}}, "density_of_states": {"bin_width_cm-1": 20, "percent_of_modes": [0, 3, 11, 14, 10, 11, 8, 9, 2, 10, 5, 9, 8, 0], "percent_imaginary": 0.1}, "mean_frequency_cm-1": null, "zero_point_energy_meV_per_atom": null, "vibrational_entropy_J_per_K_mol_atoms": null, "isochoric_heat_capacity_J_per_K_mol_atoms": null}, "structure": {"cell": {"a": 4.2, "b": 14.276, "c": 11.504}, "sites": [["Ag", "4c", 0, 0.4872, 0.25], ["Sr", "4c", 0, 0.7898, 0.25], ["La", "4a", 0, 0, 0], ["Te", "4c", 0, 0.1123, 0.25], ["S", "8f", 0, 0.3748, 0.0802]], "relaxed_in": "r²SCAN+rVV10", "starting_structure": "a calculated one from the Open Quantum Materials Database"}, "ground_state": {"method": "r²SCAN+rVV10", "program": "our DFT code", "energy_above_hull_meV_per_atom": 128, "magnetic_order": "none"}, "notes_on_the_results": {"notes": ["There are imaginary modes at 1 of the 6 wavevectors that were calculated. The lowest calculated mode is 18i cm⁻¹ at the zone-boundary point q = (1, 0, 0) ≡ (0, 1, 0). It has 25% of its kinetic energy on La, 22% on Sr, 21% on Te, 19% on Ag and 13% on S, and moves the atoms mostly along c. Sr moves furthest. So the crystal would probably distort at 0 K, unless zero-point motion prevents it. Heat can make such a structure stable, which harmonic phonons can't show.", "The sums over the modes don't count as values, since they need every mode to be real. With every imaginary mode taken as a real one of the same size, the sums over the zone give a mean frequency of 135 cm⁻¹, a zero-point energy of 25.1 meV per atom, and at 298 K an entropy of 39.9 and a heat capacity of 23.9 J/(K·mol of atoms)."]}, "run_times": {"this_property": ["Our DFT code, r²SCAN+rVV10 single point (12 atoms, 96 k-points): 42 s on 4 vCPUs (Intel Xeon).", "Our DFT code, r²SCAN+rVV10 single point, 56 runs: from 10 s (12 atoms, 96 k-points) to 1.9 min (24 atoms, 48 k-points) on 16 vCPUs, summing to 34 min.", "Our DFT code, r²SCAN DFPT permittivity and Born charges with their ground state (12 atoms, 80 k-points, 240-point k-mesh for the density and further k-points of its own for the field's response): 3.3 min on 16 vCPUs (Intel Xeon).", "phonopy, phonon spectrum and thermal properties from given force constants (12 atoms): 2 s on 4 vCPUs (AMD EPYC).", "phonopy, phonon density of states from given force constants (12 atoms): 2 s on 4 vCPUs (AMD EPYC).", "phonopy, phonon dispersion from given force constants (12 atoms): 2 s on 4 vCPUs (AMD EPYC).", "Together these used 10 vCPU-hours."]}}